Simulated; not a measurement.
{"formula": "Gd2MnN3", "space_group": "Immm", "property": "relaxed structure and formation energy", "method": {"name": "r²SCAN", "program": "dft", "known_error": "On compounds other than oxides and halides in our tests, it missed measured formation enthalpies by 0.06 eV per atom and volumes by 1.6% on average. Its competing phases and elements may have used any of our builds. Put on one zero, their energies agreed within 0.13 meV per atom in nine of ten, but about one magnetic run in fifty ended in another state."}, "notes": ["A learned potential took the relaxation's first steps, and DFT finished it. No distortion of lower symmetry was looked for, except any that an order of spins or orbitals brings, so the crystal may be unstable against one.", "The hull is built from a list of measured and predicted phases of these elements, in the same method. Most of those were relaxed by a learned potential and then loosely by DFT, which in a few left the potential's cell as it was.", "In our tests the cohesive energies of 22 transition metals missed by 0.4 eV per atom on average, and a compound carries its elements' errors in proportion.", "A label such as N1 counts that element's sites, in the structure's order.", "Our list of phases has no other structure of this formula, so none was compared.", "Its gap is called direct or indirect in the zone of the magnetic cell, which is twice as large as the crystal's primitive cell and folds its bands.", "r²SCAN can choose the wrong magnetic order, or give one to a crystal that really has none."], "caution": "Some of these results are doubtful; see the notes after them.", "structure": {"cell": {"a": 3.384, "b": 3.775, "c": 12.484}, "sites": [["Gd", "4i", 0, 0, 0.349], ["Mn", "2a", 0, 0, 0], ["N", "2d", 0.5, 0, 0.5], ["N", "4i", 0, 0, 0.1611]], "relaxed_in": "r²SCAN", "before_relaxation": {"source": "a guess, made by putting other elements into another crystal's structure, and relaxing or resizing it with learned potentials", "space_group": "Immm", "cell": {"a": 3.418, "b": 3.773, "c": 12.347}, "sites": [["Gd", "4i", 0, 0, 0.3516], ["Mn", "2a", 0, 0, 0], ["N", "2d", 0.5, 0, 0.5], ["N", "4i", 0, 0, 0.1603]]}}, "values": {"formation_energy_eV_per_atom": -1.389, "energy_above_hull_meV_per_atom": 0, "cohesive_energy_eV_per_atom": 5.66, "band_gap_eV": 0.21, "gap_is_direct": false, "least_direct_gap_eV": 0.49, "density_g_per_cm3": 8.57, "volume_Å3_per_atom": 13.29, "magnetic_order": "antiferromagnetic", "kind_of_order_is_decided_in_this_method": true, "net_moment_μB_per_formula_unit": 0.0, "dimensions_of_bonding": 3, "is_polar": false, "nearest_neighbours_Å": {"Mn–N": 1.89, "Gd–N": 2.35}, "neighbours": {"Gd": "7 N (1 at 2.35, 2 at 2.53 and 4 at 2.54 Å), 4 Mn at 3.16 Å and 9 Gd at 3.38 to 3.78 Å", "Mn": "4 N (2 at 1.89 and 2 at 2.01 Å) and 8 Gd at 3.16 Å", "N1": "2 Mn at 1.89 Å (180° apart) and 4 Gd at 2.53 Å", "N2": "1 Mn at 2.01 Å and 5 Gd (1 at 2.35 and 4 at 2.54 Å)"}, "shortest_distances_of_other_pairs_Å": {"Mn–Mn": 3.38}, "lowest_mixture_of_other_formulas": [{"formula": "GdN", "space_group": "Fm-3m", "share_of_atoms": 0.667, "formation_energy_eV_per_atom": -1.779, "structure_is_from": "the Materials Project"}, {"formula": "MnN", "space_group": "Fm-3m", "share_of_atoms": 0.333, "formation_energy_eV_per_atom": -0.587, "structure_is_from": "the Materials Project"}], "energy_above_that_mixture_meV_per_atom": -7}, "notes_on_the_results": {"notes": ["Through its 7 N, Gd shares faces with 2 Gd, edges with 7 Gd and 4 Mn, and corners with 6 Gd and 1 Mn. Through its 4 N, Mn shares edges with 8 Gd, and corners with 2 Gd and 2 Mn (Mn–N–Mn 180°).", "The formation energy is relative to ferromagnetic hcp Gd, antiferromagnetic δ-Mn (lower in r²SCAN than its usual form) and N₂ molecules.", "The relaxed crystal is itself among the listed phases, one built by analogy with a form of Ce₂MnN₃.", "Calculated moments can open a gap as narrow as this crystal's in one that is really a metal, as r²SCAN's do in TaSe₂, though a real gap may also be wider."]}, "run_times": {"relaxation_and_ground_state": ["The learned potential PET-OMat, first guess at the structure, which DFT may not use (6 atoms): 8 s on 4 vCPUs (AMD EPYC).", "r²SCAN single point, 9 runs (6 atoms, spin-polarised): from 12 s (480 k-points, light settings) to 26 s (1,125 k-points) on 4 vCPUs, summing to 2.7 min.", "r²SCAN single point, 13 runs (12 atoms, spin-polarised): from 7 s to 29 s (both of those: 288 k-points, light settings) on 16 vCPUs, summing to 3.1 min.", "r²SCAN relaxation, 3 runs (spin-polarised, 6 steps): from 10 s (12 atoms, 120 k-points) to 21 s (6 atoms, 480 k-points) on 16 vCPUs (Intel Xeon), summing to 50 s.", "r²SCAN single point with band energies, 3 runs (12 atoms, 270 k-points, spin-polarised): from 20 s (bands at 51 k-points) to 56 s (bands at 75 k-points) on 16 vCPUs (Intel Xeon), summing to 1.8 min.", "Together these used 1.7 vCPU-hours."]}}